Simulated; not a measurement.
{"what": "Modifying a surface, as before an etch: added HCl, on Si(111), with one H on each top Si atom", "coverage": "4 HCl molecules in the cell, which is 3.5 per nm², or 4/9 for each (1×1) cell of the unreconstructed face", "series": "The coverage changes, through 1, 2, 3, 4 and 6 in the cell.", "method": "Plane-wave PAW DFT in our DFT code, with a smooth cutoff centred on 570 eV, a Γ-centred 3×3 mesh, a dipole correction, and Gaussian smearing of 0.02 eV, extrapolated to zero. Slabs and gases were relaxed in r²SCAN+rVV10. RPBE, rev-vdW-DF2 and HSE06 are single points on the r²SCAN+rVV10 structures and lattice, and of those only rev-vdW-DF2 has dispersion. The cell keeps the untreated lattice, so a modified layer can be strained. Energies have no zero-point, thermal or spin–orbit terms, and none is a barrier. Each slab's energy had a search for lower electronic states, spin-polarised ones included (a lighter one in HSE06). Each gas is the lowest of a few shapes, in each functional's own lowest spin, which needn't be the measured ground state.", "starting_surface": "H₁₈Si₅₄, over 115.2 Å². The slab was cut from the bulk crystal, with 3 bilayers and an H-capped back. The lowest bilayer and its H are held.", "search": "Basin hopping with short anneals, on the learned potentials PET-MAD-XS and PET-MAD-S (1.6), which have no spin, tried 6,806 structures, with the added atoms on the surface, in its bonds and beneath it. From the lowest, 400 more were tried on another learned potential. The lowest structures on like materials, at a neighbouring coverage (after a further search) and with other added elements were also tried here, first on a learned potential. The structure shown was missed by this coverage's own search, and made from the lowest with another element in the added one's place. The surface's own atoms could move, but none was added or lost. A structure didn't count if a molecule had come off (but for a hydride that hydrogen bonds hold), if two like added atoms had bonded, if one lay among the held atoms, or if it stood over 6 Å above the starting top. DFT calculated 21 of them and relaxed 17, with PET-MAD-S choosing the optimiser's steps. The lowest in this cell needn't be the real surface's form, nor one that it can reach.", "known_errors": "This kind's check against measurements passed for structures, and missed for energies and levels. In r²SCAN+rVV10, 25 bond lengths of adatoms on metals, Si and Ge were off by a mean 1.3% (0.03 Å), and the commonest site was right in all 30 layers, though for I on Ni(100) the lowest structure was a rebuilt one, and not the measured overlayer. It overbound H, O, Cl and I on metals by a mean 12% of the bond to the free atom (0.41 eV in 14 cases, against a mark of 8%), and by 28% in the four with a halogen. On those 14, rev-vdW-DF2 erred by 12% and RPBE by 5%. They take the lowest calculated coverage, which can be below the measured one. In r²SCAN+rVV10, eight changes of a work function, ionisation energy or electron affinity were off by a mean 38% (0.51 eV, against a mark of 25%), and 11 of 12 measured signs were right. The largest error was 87% (2.6 eV), for O on diamond, where the search found a rebuilt layer that the real surface needn't have. No binding energy was checked on a semiconductor. Against nine measured enthalpies of reactions among main-group gases, the bare electronic energies were off by a mean 2% (0.16 eV) in r²SCAN+rVV10, 8% in RPBE, 5% in rev-vdW-DF2 and 2% in HSE06. Against four of tungsten's fluorides, which also lack spin–orbit coupling, r²SCAN+rVV10 overbound by a mean 7% (0.9 eV). Removal energies haven't been checked against measurements, and aren't etch rates. They can jump by several eV between coverages, with how well the hole heals. Of about 1,600 whose remaining atoms another calculation also reached, a fifth were over 10% lower with the rest in its lowest known form. RPBE's removal energies can be far below the others'. In one test each on Si, TiN and HfO₂, relaxing the slabs in RPBE at its own volume raised them by 1, 5 and 19% (up to 0.65 eV), which closed under a fifth of that difference. A second search, twice as hard and from another seed, ended over 0.05 eV a cell above or below the first in 3 of 78 plain overlayers, and in 33 of 76 rebuilt layers. Those 33 differed by a median 3% of the mean reaction energy (0.04 eV), and four by over 10%. On the same structures and one k-point, VASP differed from our DFT code by a mean 0.7% in both 173 reaction energies (0.01 eV) and 100 removal energies (0.03 eV). Lower structures can still have been missed. A rebuilt layer's shift of levels depends on the structure that its search ended in, which all the methods share. In 76 such layers a second search moved it by a mean 22% (0.24 eV) in r²SCAN+rVV10, and by up to 2 eV, with a change of sign. It moved 78 plain overlayers' shifts by a mean 4%, and seven of those by 0.05 to 0.5 eV.", "lowest_structure_in_r²SCAN+rVV10": "Back bonds broken in the cell: 5. Added atoms that lie beneath a neighbour: 0. Atoms other than H, N, O, S and halogens that lie over 1.2 Å from the starting places that they best match: 2 Si (up to 4.4 Å; 2 lifted by over 1.5 Å, and at most 3.3). Still whole: 0 of the 4 HCl. New bonds among the surface's own atoms: 1 Si–Si.", "reaction_energies_eV (negative is downhill)": [{"reaction": "HCl(g) → HCl(surface, split or whole)", "mean_from_the_starting_surface": {"r²SCAN+rVV10": -0.7, "RPBE": -0.34, "rev-vdW-DF2": -0.65, "HSE06": -0.5}, "methods_on_its_sign": "they agree", "mean_from_3_to_4_in_the_cell": {"r²SCAN+rVV10": -0.79, "RPBE": -0.58, "rev-vdW-DF2": -0.77, "HSE06": -0.64}}], "taking_off_an_atom": {"about": "The energy to take one atom of the surface into the gas, alone or with ligands from within 5 Å. PET-MAD-S ranked up to 12 unlike atoms that have enough within that reach, mostly with only their own and the nearest others, and DFT relaxed what the easiest of those left behind. That had no further search, so each value is an upper bound on its reaction's energy in this cell. A lone atom was taken from a modified site. Bonds and moves are net changes, since a like atom can drop into the hole. Only these products were tried.", "from_this_surface": [{"leaves_as": "SiCl₃(g)", "its_unpaired_electrons_in_r²SCAN+rVV10": 1, "energy_eV": {"r²SCAN+rVV10": 3.16, "RPBE": 2.27, "rev-vdW-DF2": 3.18, "HSE06": 2.77}, "methods_on_the_sign": "they agree", "bonds_cut": {"Si–Si": 1}, "its_ligands": "It had 3 of its 3 ligands already.", "atoms_tried": 4, "largest_move_of_the_rest_Å": 0.09, "with_the_rest_in_its_lowest_known_form": {"about": "Another calculation reached a lower structure of the remaining atoms, by taking SiCl₃ off the surface with added HCl (4 in the cell), in another structure of that surface. Getting there from this one may take several hops, which weren't calculated.", "energy_eV": {"r²SCAN+rVV10": 3.05, "RPBE": 2.22, "rev-vdW-DF2": 3.06, "HSE06": 2.72}}}, {"leaves_as": "SiCl₂(g)", "its_unpaired_electrons_in_r²SCAN+rVV10": 0, "energy_eV": {"r²SCAN+rVV10": 2.13, "RPBE": 1.15, "rev-vdW-DF2": 1.81, "HSE06": 1.65}, "methods_on_the_sign": "they agree", "bonds_cut": {"Si–Si": 1, "Si–Cl": 1}, "net_bonds_gained_by_the_rest": {"Si–Cl": 1}, "its_ligands": "It had 2 of its 2 ligands already.", "atoms_tried": 11, "largest_move_of_the_rest_Å": 2.06}, {"leaves_as": "SiCl₄(g)", "its_unpaired_electrons_in_r²SCAN+rVV10": 0, "energy_eV": {"r²SCAN+rVV10": 4.71, "RPBE": 3.78, "rev-vdW-DF2": 4.61, "HSE06": 4.37}, "methods_on_the_sign": "they agree", "bonds_cut": {"Si–Si": 1, "Si–H": 2, "Si–Cl": 3}, "net_bonds_gained_by_the_rest": {"Si–H": 2, "Si–Si": -1}, "its_ligands": "It had 1 of its 4 ligands, and took 3 from other atoms.", "atoms_tried": 1, "largest_move_of_the_rest_Å": 2.37, "doubts": ["Some of these results are doubtful; see the notes after them."], "with_the_rest_in_its_lowest_known_form": {"about": "Another calculation reached a lower structure of the remaining atoms, by taking SiH₂ off the surface with added H (6 in the cell). Getting there from this one may take several hops, which weren't calculated.", "energy_eV": {"r²SCAN+rVV10": 0.21, "RPBE": -0.39, "rev-vdW-DF2": 0.33, "HSE06": -0.23}}, "notes_on_the_results": {"doubts": ["In HSE06 the program warned of: unconfirmed state."]}}], "from_the_starting_surface": [{"leaves_as": "SiH(g)", "its_unpaired_electrons_in_r²SCAN+rVV10": 1, "energy_eV": {"r²SCAN+rVV10": 6.97, "RPBE": 5.94, "rev-vdW-DF2": 6.39, "HSE06": 6.96}, "methods_on_the_sign": "they agree", "bonds_cut": {"Si–Si": 3}, "its_ligands": "It had 1 of its 1 ligand already.", "atoms_tried": 2, "largest_move_of_the_rest_Å": 0.11, "doubts": ["Some of these results are doubtful; see the notes after them."], "notes_on_the_results": {"doubts": ["It has little or no gap in r²SCAN+rVV10, and the mesh was chosen for a slab with one."]}}]}, "the_modified_layer": {"about": "All in r²SCAN+rVV10, as means over each group. For the surface's own atoms, two numbers are the values before and after the modification. Bonds are judged by distance. A back bond joins two of the starting surface's atoms, other than H and terminal groups, and counts as broken once it's 25% longer or another atom has gone into it. ICOHP (more negative for a stronger covalent bond, and not a bond energy) and the bond order ICOBI come from our DFT code's own, still provisional projection, and compare only between bonds of the same elements. Bader's charges are left out where their basins are in doubt. Löwdin's depend on the projection, and show only trends.", "added_atoms": [{"atoms": "4 Cl, bonded to 1 Si", "height_over_those_Å": 0.78, "Bader_charge_e": -0.77, "Löwdin_charge_e": -0.22, "Cl–Si": {"length_Å": 2.054, "ICOHP_eV": -7.2, "ICOBI": 0.89}}, {"atoms": "4 H, bonded to 1 Si", "height_over_those_Å": 0.65, "Bader_charge_e": -0.67, "Löwdin_charge_e": -0.07, "H–Si": {"length_Å": 1.484, "ICOHP_eV": -6.07, "ICOBI": 0.93}}], "lowest_and_highest_added_atom_over_the_starting_top_Å": [-3.19, 1.92], "mean_distance_to_the_nearest_like_added_atom_Å": {"Cl": 3.51, "H": 2.4}, "the_surface's_atoms": [{"atoms": "1 lifted Si, bonded to 3 Cl of the added atoms", "rise_Å": 2.33, "Bader_charge_e": [0.67, 1.86], "change_of_Löwdin_charge_e": 0.77, "back_bonds_an_atom": {"before": 3.0, "kept": 0.0, "broken": 3.0, "new": {"Si": 1.0}}}, {"atoms": "1 lifted Si, bonded to 1 Cl and 2 H of the added atoms", "rise_Å": 3.29, "Bader_charge_e": [-0.01, 2.04], "change_of_Löwdin_charge_e": 0.61, "back_bonds_an_atom": {"before": 4.0, "kept": 1.0, "broken": 3.0}, "kept_back_bonds": {"to": "Si", "length_Å": [2.346, 2.342], "ICOHP_eV": [-5.55, -5.56], "ICOBI": [0.938, 0.938]}}, {"atoms": "2 Si, bonded to 1 H of the added atoms", "rise_Å": 0.12, "Bader_charge_e": [0.34, 1.04], "change_of_Löwdin_charge_e": 0.11, "back_bonds_an_atom": {"before": 3.5, "kept": 2.5, "broken": 1.0}, "kept_back_bonds": {"to": "Si", "length_Å": [2.351, 2.343], "ICOHP_eV": [-5.54, -5.58], "ICOBI": [0.93, 0.942]}}], "broken_back_bonds_in_the_cell": 5}, "levels_eV": {"about": "The edges are the highest filled and lowest empty levels on the mesh, from the vacuum over the top face. The whole slab's are often states of its untreated back, so the upper half's take only levels with a third or more of their weight above about the starting slab's middle, and can jump by 1 eV or more as a level crosses that share. They are a thin slab's, which may be surface states, and aren't the bulk's ionisation energy or electron affinity.", "edges": {"r²SCAN+rVV10": {"before": {"whole_slab": [-4.92, -3.63], "upper_half": [-4.92, -3.63]}, "after": {"whole_slab": [-5.42, -4.01], "upper_half": [-5.42, -4.01]}}, "HSE06": {"before": {"whole_slab": [-5.15, -3.44], "upper_half": [-5.15, -3.44]}, "after": {"whole_slab": [-5.7, -3.86], "upper_half": [-5.7, -3.86]}}}, "rise_of_the_vacuum_level_over_the_held_atoms'_potential": {"r²SCAN+rVV10": 0.45, "RPBE": 0.45, "rev-vdW-DF2": 0.44, "HSE06": 0.49}}, "other_structures": {"others_that_r²SCAN+rVV10_relaxed_to_within_0.01_to_0.2_eV_a_cell": 5}, "structure": {"about": "Relaxed in r²SCAN+rVV10, in Cartesian Å, and without its 27 deepest atoms.", "cell": [[11.531, 0.0, 0.0], [-5.766, 9.986, 0.0], [0.0, 0.0, 30.0]], "added": ["Cl 1.97 3.11 13.94", "Cl -2.19 4.00 13.77", "Cl 6.09 3.48 13.67", "H 3.02 0.46 13.54", "H 0.61 0.60 13.52", "Cl 7.26 6.55 13.35", "H -2.95 8.35 11.00", "H -3.85 8.76 8.84"], "others": ["Si 1.86 1.25 13.06", "Si 7.61 4.59 12.86", "H -1.14 7.32 12.19", "H 9.58 1.15 12.05", "H 5.76 1.03 12.05", "H 3.83 4.53 12.02", "H 1.94 7.79 12.02", "H 0.05 4.52 12.00", "Si -1.67 7.62 10.83", "Si 1.87 1.30 10.72", "Si 9.59 1.18 10.56", "Si 5.74 1.09 10.56", "Si 3.86 4.48 10.53", "Si 7.71 4.41 10.53", "Si 1.97 7.81 10.53", "Si 0.03 4.50 10.51", "H -3.98 9.84 10.42", "H 5.10 8.41 10.29", "H 5.98 6.88 10.27", "Si 3.83 2.24 9.81", "Si -0.02 2.29 9.79", "Si 7.66 2.21 9.79", "Si -1.91 5.56 9.78", "Si 0.01 8.87 9.77", "Si 3.84 8.98 9.76", "Si 5.82 5.50 9.74", "Si 1.95 5.59 9.74", "Si 3.83 2.21 7.45", "Si 0.01 2.23 7.43", "Si 7.68 2.22 7.43", "Si -1.92 5.56 7.42", "Si -0.01 8.87 7.42", "Si 3.85 8.89 7.42", "Si 1.93 5.56 7.40", "Si 5.77 5.54 7.40", "Si -3.85 8.85 7.35", "Si -1.92 3.33 6.64", "Si 7.68 0.00 6.63", "Si 3.84 0.00 6.63", "Si 5.75 3.32 6.63", "Si 1.92 3.34 6.63", "Si 3.85 6.67 6.63", "Si 0.00 0.01 6.63", "Si 0.00 6.66 6.63", "Si 7.69 6.63 6.61"]}, "beyond_DFT": {"method": "The RPA is exact exchange and the random-phase approximation's correlation on PBEsol's orbitals, in our DFT code, as single points without spin on the r²SCAN+rVV10 structures, and rSE adds renormalised single excitations. The slabs have one shifted k-point, or 2×2 where that needed a large correction, and 10 Å or more of vacuum, and the response a cutoff of 200 eV, with our DFT code's own corrections for the mesh and that cutoff. A 2×2 mesh moved three such energies by at most 2%, and six with large corrections by 1 to 22% (about 0.02 eV at most). 400 eV moved three on Si(100) by about 1%. These values haven't been checked against measurements.", "k_mesh": "2×2", "reaction": "HCl(g) → HCl(surface, split or whole)", "mean_from_the_starting_surface_eV": {"RPA": -0.57, "RPA+rSE": -0.72}}, "run_times": ["r²SCAN+rVV10 relaxation of the starting surface in our DFT code, with other functionals' single points (72 atoms): 305 s on 16 vCPUs (AMD EPYC).", "r²SCAN+rVV10 relaxations of a gas in our DFT code, with other functionals' single points, 5 runs (2 to 5 atoms): 71 to 682 s each on 8 vCPUs (AMD EPYC).", "relaxations with the treatment undone, on the learned potential PET-MAD-S (1.6): 19 s on 16 vCPUs (AMD EPYC).", "r²SCAN+rVV10 relaxations of the surfaces that products leave behind, in our DFT code, with other functionals' single points, 3 runs (70 to 76 atoms): 760 to 2,955 s each on 16 vCPUs (AMD EPYC, Intel Xeon 6975P-C).", "HSE06 single points in our DFT code, from r²SCAN+rVV10's states (70 atoms): 48 s on one H200.", "a look for atoms to remove, on the learned potential PET-MAD-S (1.6), 2 runs: 21 to 33 s each on 16 vCPUs (Intel Xeon).", "basin hopping on the learned potentials PET-MAD-XS and PET-MAD-S (1.6), 3 runs (80 atoms): 1,186 to 1,469 s each on 16 vCPUs (AMD EPYC, Intel Xeon).", "random changes to structures, with no calculation, 2 runs: 4 s each on 4 vCPUs (AMD EPYC).", "relaxations with a learned potential, and not DFT, 5 runs (80 atoms): 1 to 22 s each on one shared H100.", "r²SCAN+rVV10 relaxations of a coverage's candidates in our DFT code, with other functionals' single points, 2 runs (80 atoms): 371 to 1,006 s each on 16 vCPUs (AMD EPYC).", "HSE06 single points in our DFT code, from r²SCAN+rVV10's states (75 atoms): 100 s on one H100.", "the RPA on PBEsol's orbitals, in our DFT code, 4 runs (2 to 80 atoms): 12 to 161 s each on one H100.", "the RPA on PBEsol's orbitals, in our DFT code (72 atoms): 31 s on one H200."]}